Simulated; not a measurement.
{"formula": "GeSe2", "space_group": "I-42d", "property": "a dopant's or impurity's charge states, levels and formation energy", "of": {"defect": "Rh on Ge's site"}, "series": ["Guests on Ge's site in GeSe2 (I-42d)", "Rh on Ge's site in different crystals"], "results": {"r²SCAN+rVV10": {"method": {"name": "r²SCAN+rVV10 supercell at one k-point, searched from several starting structures in PBEsol, corrected for its size, and set against HSE06's band edges, with the energies of the states that are stable or nearly so from a larger supercell of 96 atoms", "program": "VASP 6.6.1 for the supercells and the alignment of the band edges, and our DFT code for the host's permittivities, gap in HSE06 and competing phases, with our own scripts for the search, the relaxations and the size correction", "known_error": "As it's run here, against 33 measured levels of 4d and 5d metals on a site (21 in Si or Ge), this method was 0.18 eV off on average, or 14% of the gap (35% at worst), and mostly too high, where guessing mid-gap is 26% off. Any that it didn't find in the gap (5) count as at its edge. That passed our mark. The tests of the method as it's run here weren't blind: the calculation, and our rules for which values count, were refined after results on those cases had been seen, though nothing was fitted to them. Formation energies were checked only for 8 interstitial 3d metals in Si, and were 0.43 eV (16%) from measured ones on average, and mostly too low.", "formation_energies": "They are VASP's, all raised by 0.02 eV, which is our DFT code's difference from it on single points at a charge of −1, each with its own elements. That is because VASP's PAW files here are lighter."}, "values": {"host_band_gap_in_HSE06_eV": 2.38, "stable_charges": [1, 0, -1, -3], "further_charges_may_be_stable": true, "transition_levels": [{"charges": "+1/0", "above_valence_band_eV": 0.57, "below_conduction_band_eV": 1.81}, {"charges": "0/-1", "above_valence_band_eV": 1.1, "below_conduction_band_eV": 1.27}, {"charges": "-1/-3", "above_valence_band_eV": 1.93, "below_conduction_band_eV": 0.45}], "formation_energy_with_fermi_level_at_valence_band_top_eV": {"+2": 1.74, "+1": 1.63, "0": 2.2, "-1": 3.3, "-2": 5.31, "-3": 7.16, "-4": 9.84, "-5": 12.31}, "formation_energy_with_fermi_level_in_mid_gap_eV": 2.12, "growth_for_these_energies": {"favours_the_defect": "most", "chemical_potentials_from_elements_at_0_K_eV": {"Rh": -1.18, "Ge": -0.49}, "in_equilibrium_with": ["solid Rh₃Se₈ from the Materials Project", "solid Rh₂Ge₃Se₃ from the Materials Project"]}, "unpaired_electrons": {"+1": 0, "0": 1, "-1": null, "-3": 0}, "capture_of_a_carrier": {"charge_before": 0, "captures": "electron", "zero_phonon_line_eV": 1.27, "relaxation_energy_eV": 0.28, "mean_phonon_energy_meV": 18, "huang_rhys_factor": 15.6, "classical_barrier_to_nonradiative_capture_eV": 0.86, "emission_peak_if_radiative_eV": 0.99, "emission_width_at_300_K_eV": 0.29}}, "bader_charges": {"method": "Bader's partition of r²SCAN+rVV10's density in our DFT code, on VASP's structures and spins, in units of e. They are usually much smaller than formal charges.", "by_the_cell's_charge": {"+1": {"guest": 0.3, "atom_that_it_replaces": 1.01, "nearest_neighbours": [{"element": "Se", "count": 4, "mean_charge": -0.23, "in_the_perfect_crystal": -0.5}]}, "0": {"guest": 0.31, "atom_that_it_replaces": 1.01, "nearest_neighbours": [{"element": "Se", "count": 4, "mean_charge": -0.31, "in_the_perfect_crystal": -0.5}]}, "−1": {"guest": 0.26, "atom_that_it_replaces": 1.01, "nearest_neighbours": [{"element": "Se", "count": 4, "mean_charge": -0.37, "in_the_perfect_crystal": -0.5}]}, "−3": {"guest": 0.29, "atom_that_it_replaces": 1.01, "nearest_neighbours": [{"element": "Se", "count": 5, "mean_charge": -0.46, "in_the_perfect_crystal": -0.5}]}}}, "second_code": {"method": "Our DFT code repeated the stable states in r²SCAN+rVV10 as single points on VASP's structures and spins, with its own PAW files and its own energies of the elements. It then searched each for a lower electronic state, with the spin free and the atoms held. The structures, the band edges, any change in a larger supercell and any hydrogen-like estimate are taken from the first calculation, so those aren't checked.", "levels_above_valence_band": {"(+1/0)": {"VASP_eV": 0.57, "dft_eV": 0.56, "difference_as_percent_of_the_gap": -0.3}, "(0/−1)": {"VASP_eV": 1.1, "dft_eV": 1.1, "difference_as_percent_of_the_gap": -0.1}, "(−1/−3)": {"VASP_eV": 1.93, "dft_eV": 1.91, "difference_as_percent_of_the_gap": -0.8}}, "formation_energy_from_the_elements_in_mid_gap": {"VASP_eV": 1.4, "dft_eV": 1.42, "difference_as_percent": 1.6}, "search_by_charge": {"+1": "It found no state more than 0.05 eV lower.", "0": "It found no state more than 0.05 eV lower.", "−1": "It found no state more than 0.05 eV lower.", "−3": "It found no state more than 0.05 eV lower."}}, "g0w0": {"method": "Our DFT code ran G₀W₀ from r²SCAN, without spin–orbit coupling, on the host's own cell, with a k-mesh of 4×4×4, and on the defect's closed shells, with the supercell's 48 sites and one k-point. A closed shell's quasiparticle gives the level with the atoms held, and our own code corrects that for the cell's size, taking its charge as a point. VASP's energy of the relaxation that follows is added where an electron leaves, and subtracted where one arrives. A level that takes several electrons at once is the mean of its steps. These levels weren't converged in the cell's size or checked against measurements, and a d or f level can depend strongly on the functional from which G₀W₀ starts.", "host's_gap_eV": 2.7, "levels": {"(+1/0)": {"r²SCAN+rVV10's_level_as_percent_of_HSE06's_gap": 24, "G₀W₀'s_level_above_its_valence_band_eV": 0.64, "as_percent_of_its_gap": 24, "steps": [{"from_charge": 1, "to_charge": 0, "G₀W₀'s_level_with_the_atoms_held_eV": 0.91, "r²SCAN+rVV10's_relaxation_energy_eV": 0.27, "change_in_a_larger_supercell_eV": -0.01}]}, "(0/−1)": {"r²SCAN+rVV10's_level_as_percent_of_HSE06's_gap": 47, "G₀W₀'s_level_above_its_valence_band_eV": 1.27, "as_percent_of_its_gap": 47, "steps": [{"from_charge": -1, "to_charge": 0, "G₀W₀'s_level_with_the_atoms_held_eV": 1.09, "r²SCAN+rVV10's_relaxation_energy_eV": 0.23, "change_in_a_larger_supercell_eV": -0.04}]}, "(−1/−3)": {"r²SCAN+rVV10's_level_as_percent_of_HSE06's_gap": 81, "G₀W₀'s_level_above_its_valence_band_eV": 2.14, "as_percent_of_its_gap": 79, "steps": [{"from_charge": -1, "to_charge": -2, "G₀W₀'s_level_with_the_atoms_held_eV": 2.46, "r²SCAN+rVV10's_relaxation_energy_eV": 0.37, "change_in_a_larger_supercell_eV": 0.1}, {"from_charge": -3, "to_charge": -2, "G₀W₀'s_level_with_the_atoms_held_eV": 1.91, "r²SCAN+rVV10's_relaxation_energy_eV": 0.18, "change_in_a_larger_supercell_eV": -0.01}]}}}}, "HSE06": {"method": {"name": "HSE06 supercell at one k-point, with the atoms relaxed from where r²SCAN+rVV10 left them after a search in PBEsol, and corrected for its size, with r²SCAN+rVV10's changes of energy in a larger supercell of 96 atoms", "program": "Our DFT code, after the semilocal runs in VASP 6.6.1, with our own scripts for the search, the relaxations and the size correction", "known_error": "As it's run here, against 33 measured levels of 4d and 5d metals on a site (21 in Si or Ge), this method was 0.12 eV off on average, or 10% of the gap (32% at worst), and mostly too high, where guessing mid-gap is 26% off. Any that it didn't find in the gap (6) count as at its edge. That passed our mark. The tests of the method as it's run here weren't blind: the calculation, and our rules for which values count, were refined after results on those cases had been seen, though nothing was fitted to them."}, "values": {"host_band_gap_eV": 2.44, "stable_charges": [1, 0, -1, -3], "transition_levels": [{"charges": "+1/0", "above_valence_band_eV": 0.4, "below_conduction_band_eV": 2.05}, {"charges": "0/-1", "above_valence_band_eV": 0.99, "below_conduction_band_eV": 1.46}, {"charges": "-1/-3", "above_valence_band_eV": 2.01, "below_conduction_band_eV": 0.44}], "capture_of_a_carrier": {"charge_before": 0, "captures": "electron", "zero_phonon_line_eV": 1.46, "relaxation_energy_eV": 0.32, "mean_phonon_energy_meV": 19, "huang_rhys_factor": 16.6, "classical_barrier_to_nonradiative_capture_eV": 1.01, "emission_peak_if_radiative_eV": 1.14, "emission_width_at_300_K_eV": 0.31}}}, "DD-RSH-CAM": {"method": {"name": "DD-RSH-CAM supercell at one k-point, with the atoms relaxed from where r²SCAN+rVV10 left them after a search in PBEsol, and corrected for its size, with r²SCAN+rVV10's changes of energy in a larger supercell of 96 atoms", "program": "Our DFT code, after the semilocal runs in VASP 6.6.1, with our own scripts for the search, the relaxations and the size correction", "known_error": "As it's run here, against 31 measured levels of 4d and 5d metals on a site (21 in Si or Ge), this method was 0.17 eV off on average, or 13% of the gap (32% at worst), and mostly too high, where guessing mid-gap is 25% off. Any that it didn't find in the gap (6) count as at its edge. That passed our mark. It gave no value for 2 more. The tests of the method as it's run here weren't blind: the calculation, and our rules for which values count, were refined after results on those cases had been seen, though nothing was fitted to them."}, "values": {"host_band_gap_eV": 2.85, "stable_charges": [1, 0, -1, -3], "transition_levels": [{"charges": "+1/0", "above_valence_band_eV": 0.49, "below_conduction_band_eV": 2.37}, {"charges": "0/-1", "above_valence_band_eV": 1.1, "below_conduction_band_eV": 1.75}, {"charges": "-1/-3", "above_valence_band_eV": 2.27, "below_conduction_band_eV": 0.58}], "capture_of_a_carrier": {"charge_before": 0, "captures": "electron", "zero_phonon_line_eV": 1.75, "relaxation_energy_eV": 0.35, "mean_phonon_energy_meV": 20, "huang_rhys_factor": 17.9, "classical_barrier_to_nonradiative_capture_eV": 1.38, "emission_peak_if_radiative_eV": 1.39, "emission_width_at_300_K_eV": 0.33}}}}, "agreement": "The functionals r²SCAN+rVV10, HSE06 and DD-RSH-CAM agree that this defect can turn positive (a donor level) or negative (an acceptor level), and that it is stable at a charge of +1, 0, −1 and −3. A level counts here however deep it is, and needn't dope the crystal. Further charges may be stable in r²SCAN+rVV10. Of the levels that can be compared, (+1/0) differs most: r²SCAN+rVV10, HSE06 and DD-RSH-CAM put it 24%, 16% and 17% of the way up their gaps, and differ by 8% of the gap. These results aren't independent: the hybrids start from r²SCAN+rVV10's structures and spins, or from each other's, and try no other charge, and r²SCAN+rVV10 takes HSE06's band edges.", "formation_energy_from_the_elements_in_mid_gap": {"about": "The guest comes from its element at 0 K, and any atom that it replaces returns to its own, so no compound limits their chemical potentials. The Fermi level is in the middle of HSE06's gap, and each method has its own lowest charge there. The elements have r²SCAN's structures and magnetic orders in each method, but for weak moments and moves worth under 0.05 eV, and any change that r²SCAN found in a larger supercell is added in each. Unless it's noted otherwise, the r²SCAN and rev-vdW-DF2 values are VASP's, shifted by our DFT code's difference from it on single points in r²SCAN. The HSE06 value comes from the same code and supercells as its levels, with no dispersion forces. The rev-vdW-DF2 value comes from single points in VASP on r²SCAN's structures and spins, at each charge within 0.5 eV of the lowest in r²SCAN. HSE06's and rev-vdW-DF2's formation energies haven't been checked against measurements. HSE06's value rests on elemental Rh, and a hybrid is poorly suited to a metal with partly filled d bands.", "r²SCAN+rVV10": {"program": "VASP, shifted towards our DFT code", "charge": -1, "energy_eV": 1.42}, "HSE06": {"program": "our DFT code", "charge": -1, "energy_eV": 1.1, "by_charge_with_fermi_level_at_valence_band_top_eV": {"+1": 0.94, "0": 1.34, "−1": 2.33, "−3": 6.34}}, "rev-vdW-DF2": {"program": "VASP, shifted towards our DFT code", "charge": -1, "energy_eV": 1.37}, "agreement": {"on_the_sign": "they agree", "spread_eV": 0.32, "spread_as_percent_of_the_mean_size": 25}}, "explaining_quantities": {"about": "These are for the first supercell, and the charges that came out stable, except those whose energy is only an estimate. Each functional relaxes from the last one's structure, and stops once it's predicted to gain under 8 meV more (16 in r²SCAN, after its first step), so distances may be a few hundredths of an Å off its own minimum, or still the last one's. One k-point can split bonds that should be equal, by as much as 6% for a soft centre in a narrow gap, and so a splitting of that size doesn't show a real distortion. A guest's move off its site may be false too. Orbitals are Kohn–Sham ones at the supercell's one k-point, which misses the band edges, and count from that functional's own valence-band top with no correction for the cell's charge, so they aren't transition levels. The nearest atoms needn't all be bonded.", "host_band_edges_on_r²SCAN+rVV10's_structure_with_the_mean_potentials_aligned": {"r²SCAN+rVV10": {"valence_band_top_eV": 0.0, "conduction_band_bottom_eV": 1.8}, "HSE06": {"valence_band_top_eV": -0.28, "conduction_band_bottom_eV": 2.09}}, "host_static_permittivity_in_r²SCAN_principal_values": [9.4, 9.4, 10.5], "r²SCAN+rVV10": {"moments_and_shares": "within VASP's atomic spheres", "nearest_atoms_of_the_replaced_atom_Å": {"Se": [2.37, 2.37, 2.37, 2.37]}, "by_charge": {"+1": {"nearest_atoms_Å": {"Se": [2.33, 2.33, 2.33, 2.33]}, "guest_off_its_site_Å": 0.02, "largest_move_of_a_host_atom_Å": 0.08, "the_cell's_moment_μB": 0, "highest_filled_orbital": {"eV": -0.02, "percent_on_the_guest": 24}, "lowest_empty_orbital": {"eV": 0.58, "percent_on_the_guest": 40}}, "0": {"nearest_atoms_Å": {"Se": [2.35, 2.35, 2.38, 2.39]}, "guest_off_its_site_Å": 0.24, "largest_move_of_a_host_atom_Å": 0.23, "the_cell's_moment_μB": 1, "moment_on_the_guest_μB": 0.41, "highest_filled_orbital": {"eV": 0.31, "percent_on_the_guest": 33}, "lowest_empty_orbital": {"eV": 0.84, "percent_on_the_guest": 45}}, "-1": {"is_settled": false, "nearest_atoms_Å": {"Se": [2.35, 2.35, 2.42, 2.42]}, "guest_off_its_site_Å": 0.41, "largest_move_of_a_host_atom_Å": 0.39, "the_cell's_moment_μB": 0, "highest_filled_orbital": {"eV": 0.65, "percent_on_the_guest": 40}, "lowest_empty_orbital": {"eV": 1.39, "percent_on_the_guest": 51}}, "-3": {"nearest_atoms_Å": {"Se": [2.4, 2.44, 2.47, 2.48, 2.51]}, "guest_off_its_site_Å": 0.58, "largest_move_of_a_host_atom_Å": 1.22, "the_cell's_moment_μB": 0, "highest_filled_orbital": {"eV": 0.82, "percent_on_the_guest": 33}, "lowest_empty_orbital": {"eV": 1.58, "percent_on_the_guest": 50}}}}, "HSE06": {"moments_and_shares": "Hirshfeld's and Voronoi's, in our DFT code", "nearest_atoms_of_the_replaced_atom_Å": {"Se": [2.36, 2.36, 2.36, 2.36]}, "by_charge": {"+1": {"nearest_atoms_Å": {"Se": [2.3, 2.3, 2.3, 2.3]}, "guest_off_its_site_Å": 0.02, "largest_move_of_a_host_atom_Å": 0.08, "the_cell's_moment_μB": 0, "highest_filled_orbital": {"eV": -0.12, "percent_on_the_guest": 10}, "lowest_empty_orbital": {"eV": 1.06, "percent_on_the_guest": 30}}, "0": {"nearest_atoms_Å": {"Se": [2.33, 2.33, 2.36, 2.36]}, "guest_off_its_site_Å": 0.26, "largest_move_of_a_host_atom_Å": 0.24, "the_cell's_moment_μB": 1, "moment_on_the_guest_μB": 0.41, "highest_filled_orbital": {"eV": 0.18, "percent_on_the_guest": 18}, "lowest_empty_orbital": {"eV": 1.32, "percent_on_the_guest": 33}}, "-1": {"nearest_atoms_Å": {"Se": [2.34, 2.34, 2.41, 2.41]}, "guest_off_its_site_Å": 0.46, "largest_move_of_a_host_atom_Å": 0.41, "the_cell's_moment_μB": 0, "highest_filled_orbital": {"eV": 0.52, "percent_on_the_guest": 22}, "lowest_empty_orbital": {"eV": 2.08, "percent_on_the_guest": 39}}, "-3": {"nearest_atoms_Å": {"Se": [2.38, 2.42, 2.45, 2.45, 2.48]}, "guest_off_its_site_Å": 0.59, "largest_move_of_a_host_atom_Å": 1.25, "the_cell's_moment_μB": 0, "highest_filled_orbital": {"eV": 0.81, "percent_on_the_guest": 13}, "lowest_empty_orbital": {"eV": 2.29, "percent_on_the_guest": 36}}}}, "DD-RSH-CAM": {"moments_and_shares": "Hirshfeld's and Voronoi's, in our DFT code", "nearest_atoms_of_the_replaced_atom_Å": {"Se": [2.36, 2.36, 2.36, 2.36]}, "by_charge": {"+1": {"nearest_atoms_Å": {"Se": [2.3, 2.3, 2.3, 2.3]}, "guest_off_its_site_Å": 0.02, "largest_move_of_a_host_atom_Å": 0.08, "the_cell's_moment_μB": 0, "highest_filled_orbital": {"eV": -0.16, "percent_on_the_guest": 6}, "lowest_empty_orbital": {"eV": 1.42, "percent_on_the_guest": 30}}, "0": {"nearest_atoms_Å": {"Se": [2.32, 2.32, 2.36, 2.36]}, "guest_off_its_site_Å": 0.25, "largest_move_of_a_host_atom_Å": 0.24, "the_cell's_moment_μB": 1, "moment_on_the_guest_μB": 0.51, "highest_filled_orbital": {"eV": 0.09, "percent_on_the_guest": 12}, "lowest_empty_orbital": {"eV": 1.75, "percent_on_the_guest": 34}}, "-1": {"nearest_atoms_Å": {"Se": [2.34, 2.34, 2.41, 2.41]}, "guest_off_its_site_Å": 0.47, "largest_move_of_a_host_atom_Å": 0.42, "the_cell's_moment_μB": 0, "highest_filled_orbital": {"eV": 0.43, "percent_on_the_guest": 17}, "lowest_empty_orbital": {"eV": 2.52, "percent_on_the_guest": 39}}, "-3": {"nearest_atoms_Å": {"Se": [2.38, 2.42, 2.45, 2.45, 2.48]}, "guest_off_its_site_Å": 0.59, "largest_move_of_a_host_atom_Å": 1.25, "the_cell's_moment_μB": 0, "highest_filled_orbital": {"eV": 0.83, "percent_on_the_guest": 8}, "lowest_empty_orbital": {"eV": 2.74, "percent_on_the_guest": 36}}}}}, "structure": {"host": {"relaxed_in": "r²SCAN+rVV10", "relaxed_by": "our DFT code", "cell": {"a": 5.793, "c": 9.642}, "sites": [["Ge", "4a", 0, 0, 0], ["Se", "8d", 0.2477, 0.25, 0.125]], "starting_structure": "a calculated one from the Materials Project"}, "defect_in_r²SCAN+rVV10": {"supercell_vectors_Å": [[-11.586, 0.0, 0.0], [0.0, -11.586, 0.0], [-5.793, -5.793, 9.642]], "the_16_nearest_atoms_from_the_guest_by_charge_Å": {"+1": [["Se", -1.45, 1.44, -1.11], ["Se", 1.41, 1.45, 1.16], ["Se", 1.45, -1.41, -1.17], ["Se", -1.43, -1.43, 1.17], ["Ge", 0.0, -2.9, 2.44], ["Ge", 2.92, 0.02, -2.42], ["Ge", -2.93, 0.02, -2.42], ["Ge", -0.02, 2.91, 2.45], ["Se", -1.45, -1.41, -3.61], ["Se", 1.44, 1.45, -3.6], ["Se", 1.45, -1.43, 3.62], ["Se", -1.44, 1.45, 3.65], ["Se", -4.32, -1.43, -1.17], ["Se", 1.44, -4.31, 1.2], ["Se", 4.33, 1.45, -1.17], ["Se", -1.44, -4.33, -1.18]], "0": [["Se", 1.37, 1.38, 1.32], ["Se", -1.38, -1.38, 1.31], ["Se", -1.62, 1.52, -0.87], ["Se", 1.64, -1.51, -0.85], ["Ge", 2.98, -0.07, -2.15], ["Ge", -2.97, 0.08, -2.17], ["Ge", -0.02, -2.85, 2.59], ["Ge", 0.01, 2.85, 2.61], ["Se", 1.51, 1.38, -3.34], ["Se", -1.5, -1.38, -3.35], ["Se", 1.46, -1.43, 3.79], ["Se", -1.44, 1.41, 3.83], ["Se", 1.44, 4.33, -0.98], ["Se", -4.35, -1.43, -0.96], ["Se", -1.44, -4.35, -0.99], ["Se", 4.38, 1.44, -0.97]], "-1, not settled": [["Se", 1.33, 1.3, 1.43], ["Se", -1.33, -1.31, 1.43], ["Se", -1.73, 1.58, -0.61], ["Se", 1.76, -1.57, -0.56], ["Ge", -2.94, 0.13, -1.98], ["Ge", 2.97, -0.13, -1.95], ["Se", 1.51, 1.35, -3.14], ["Se", -1.48, -1.37, -3.17], ["Ge", 0.03, 2.8, 2.71], ["Ge", -0.02, -2.82, 2.7], ["Se", 1.5, -1.44, 3.91], ["Se", -1.45, 1.41, 3.95], ["Se", 1.44, 4.33, -0.82], ["Se", -4.34, -1.42, -0.83], ["Se", -1.42, -4.36, -0.82], ["Se", 4.4, 1.41, -0.82]], "-3": [["Se", 1.23, 1.47, 1.44], ["Se", 1.74, -1.7, -0.12], ["Se", -1.37, -1.19, 1.67], ["Se", 0.79, 0.95, -2.15], ["Se", -1.93, 1.55, -0.41], ["Ge", 2.72, -0.29, -1.69], ["Ge", -3.04, 0.17, -1.88], ["Se", -1.55, -1.29, -3.1], ["Ge", -0.12, 2.81, 2.79], ["Ge", -0.18, -2.75, 2.92], ["Se", 4.2, 1.38, -0.76], ["Se", 1.45, -1.35, 4.02], ["Se", -1.5, -4.26, -0.63], ["Se", -1.63, 1.44, 4.02], ["Se", 1.41, 4.46, -0.71], ["Se", -4.52, -1.38, -0.8]]}}}, "notes": {"on all the methods": ["Charges from +3 to −5 were calculated, in a supercell of 48 atoms whose images lie 11.6 Å apart. There, at one mean-value k-point, away from Γ, VASP relaxed 133 defect structures with PBEsol, and then, with r²SCAN+rVV10, the best at each charge that the defect held. A relaxation stops, often at its first step in the second functional, once it is predicted to gain under 4 meV more in the first or 8 meV in the second (16 after its first step), and that gain is counted. One that runs out of steps may have up to 50 meV left. The size correction (after Kumagai and Oba) uses a static permittivity of 9.4 to 10.5 by axis. Of the structures in PBEsol, 80 began from random distortions, at charges of +2, +1, 0, −1, −2, −3, −4 and −5, and ten of these came to no usable end. Where PBEsol left other forms near the best there, the lowest few were relaxed in r²SCAN+rVV10 too. Last, ten in PBEsol began from the best structure of a nearby charge. That stage found no clearly lower state that is counted.", "Only the nearest neighbours are listed, so longer bonds may be left out.", "Every value leaves out spin–orbit coupling, which in r²SCAN+rVV10 narrows the host's gap by 0.06 eV (4%).", "The host was relaxed with its symmetry kept. On a coarser k-mesh that both codes took, VASP's gap with the supercell's PAW files differs from our DFT code's in HSE06 by +0.000 eV (+0.0%), and in DD-RSH-CAM by −0.019 eV (−0.7%).", "DD-RSH-CAM's share of exact exchange comes from the electronic permittivity in r²SCAN, and wasn't made self-consistent. Fitted to the screening in the random-phase approximation on r²SCAN's bands, its inverse range is 1.19 Å⁻¹.", "The search can still miss a lower structure. In 91 settled defects of a random sample, twelve further random starting structures at each charge that they held lowered the least energy at some Fermi level by over 0.1 eV in 11, in r²SCAN's first supercell. The median of those falls was 0.4 eV (17% of the gap), and the largest 1.9 eV. Counting unstable charges too, 27 of 424 states fell by over 0.1 eV. This record's values include no such further random structures.", "To scale any error here, 0.1 eV is 4.2% of this crystal's gap in HSE06. The tests and other runs of ours that the methods' notes cite mostly used earlier builds of the programs."], "on r²SCAN+rVV10": ["Aligned by the mean electrostatic potential, HSE06's valence-band top lies 0.28 eV below r²SCAN+rVV10's, and its conduction-band bottom 0.29 eV above r²SCAN+rVV10's, whose gap is 1.80 eV with the supercell's settings. Unless it is said below, a deep level stays put while those edges move, so its depth changes by that edge's shift.", "With r²SCAN+rVV10, VASP also relaxed the states that are stable or nearly so in a larger supercell, of 96 atoms whose images lie 15.1 Å apart, and corrected them likewise. That changed their energies by −0.07 eV at +2, −0.02 eV at +1, −0.03 eV at 0, −0.07 eV at −1, +0.03 eV at −2, +0.02 eV at −3 and +0.03 eV at −4. The results include those changes, while the structures and the relaxation that follows a capture are the first cell's. Any other charge takes the change of the nearest one that was repeated. Counting from the valence-band top, the first cell alone gave (+1/0) at 0.57 eV; (0/−1) at 1.15 eV; (−1/−3) at 1.88 eV.", "The level (−1/−3) takes more than one electron at once, but there the charge −2 lies 0.08 eV higher, so near that a negative U isn't shown.", "At a charge of −1, it has 4 Se at 2.35 to 2.42 Å, where Ge had 4 Se at 2.37 Å, and lies 0.4 Å off the site. At a charge of 0, with one unpaired electron and 52% of the atoms' spin on one Rh, it has 4 Se at 2.35 to 2.39 Å, where Ge had 4 Se at 2.37 Å. At a charge of +1, it has 4 Se at 2.33 Å, where Ge had 4 Se at 2.37 Å. At a charge of −3, it has 5 Se at 2.40 to 2.51 Å, where Ge had 4 Se at 2.37 Å, and lies 0.6 Å off the site, and one Se atom has moved 1.2 Å towards the defect's site.", "At a charge of −5 it or the atoms near it can rearrange, but the best such structure that was found misses being stable by 0.41 eV where it comes nearest: it has 6 Se at 2.50 to 2.56 Å, where Ge had 4 Se at 2.37 Å, and lies 0.8 Å off the site, and 2 Se atoms have moved 1.0 to 1.1 Å towards the defect's site.", "At a charge of 0 the defect can capture an electron from the conduction-band bottom, which frees 1.27 eV. The atoms then move, by 3.7 amu^½ Å in mass-weighted distance, and give 0.28 eV to phonons, so the emission peaks at 0.99 eV. Of that relaxation, 0.07 eV is the correction for the cell's size, mostly for the ions' polarisation beyond it. The motion and its forces are only those within the cell. By the forces that set off that motion, the phonons' mean energy is 18 meV, and so the Huang–Rhys factor is 16. That makes the band 0.17 eV wide at half its height in the cold, and 0.29 eV at 300 K. The two states' parabolas cross 0.86 eV up, which is the classical barrier to capture without light. Any error in HSE06's gap passes into these energies. Stiff modes rule the phonons' mean energy, so the Huang–Rhys factor is a lower bound. This isn't the light of a transition within Rh's own d or f shells, which wasn't calculated. In our tests of an earlier version of this method in GaN, emission peaks were 0.15 to 0.9 eV too low, or 4 to 26% of its gap.", "Where Rh has a partly filled d or f shell, its levels are less sure, since r²SCAN misplaces such a shell. The spin isn't settled, since in the first supercell, with two unpaired electrons the charge of −1 lies only about 0.08 eV higher than with none.", "With the Fermi level at the valence-band top, the formation energy is 2.77 eV at a charge of +3. By these runs that charge is never stable, and in a larger cell the defect may not keep it.", "The size correction reaches 3.2 eV in the first supercell, so the energy at a charge of −4 and −5 is less sure.", "The chemical potentials rest on energies at 0 K in r²SCAN+rVV10, by our DFT code, of the elements, the host and any competing phases, each relaxed within its symmetry and searched for lower magnetic states in small cells. Those phases were picked from lists of known and predicted crystals by earlier calculations and learned potentials' estimates, so one may have been missed. Unmeasured cells that seem to be only the host with a little of the guest weren't counted."], "on HSE06": ["Our DFT code then relaxed the perfect cell and 14 of the defect's structures in HSE06, on the same lattice but without dispersion forces. The perfect cell's atoms moved by up to 0.02 Å, which gained 0.05 eV, and the defect's structures were given the same moves beforehand. The valence-band top and the gap of 2.44 eV are HSE06's by our DFT code for the crystal's own cell, whose atoms were relaxed likewise, but on a k-mesh and with its symmetry kept. That widened the gap by 0.07 eV.", "At each structure's end our DFT code searched for a lower electronic state, with the net spin free. The atoms were held in that search, so it can miss a state that is lower only once they have moved. For the states that count it found none more than 0.03 eV lower.", "With r²SCAN+rVV10, VASP also relaxed the states that are stable or nearly so in a larger supercell, of 96 atoms whose images lie 15.1 Å apart, and corrected them likewise. That changed their energies by −0.07 eV at +2, −0.02 eV at +1, −0.03 eV at 0, −0.07 eV at −1, +0.03 eV at −2, +0.02 eV at −3 and +0.03 eV at −4. HSE06 wasn't run in that cell, and its energies at those charges are given the same changes. Any other charge takes the change of the nearest one that was repeated.", "As the Fermi level rises through the gap, the defect's charge goes from +1 to 0, then −1, then −3. (+1/0) lies 0.40 eV above the valence-band top and 2.05 eV below the conduction-band bottom. (0/−1) lies 0.99 eV above the valence-band top and 1.46 eV below the conduction-band bottom. (−1/−3) lies 2.01 eV above the valence-band top and 0.44 eV below the conduction-band bottom. It takes more than one electron at once (negative U), and there the charge −2 lies 0.23 eV higher.", "Counting from the valence-band top, the study from r²SCAN+rVV10's energies, in HSE06's gap of 2.38 eV on r²SCAN's structure, has (+1/0) at 0.57 eV; (0/−1) at 1.10 eV; (−1/−3) at 1.93 eV.", "At a charge of −1, it has 4 Se at 2.34 to 2.41 Å, where Ge had 4 Se at 2.36 Å, and lies 0.5 Å off the site. At a charge of 0, with one unpaired electron and 77% of the atoms' spin on one Rh and two Se, it has 4 Se at 2.33 to 2.36 Å, where Ge had 4 Se at 2.36 Å, and lies 0.3 Å off the site. At a charge of +1, it has 4 Se at 2.30 Å, where Ge had 4 Se at 2.36 Å. At a charge of −3, it has 5 Se at 2.38 to 2.48 Å, where Ge had 4 Se at 2.36 Å, and lies 0.6 Å off the site, and one Se atom has moved 1.2 Å towards the defect's site.", "At a charge of −5 it can rearrange, but the best such structure that was found misses being stable by 0.38 eV where it comes nearest: it has 6 Se at 2.47 to 2.53 Å, where Ge had 4 Se at 2.36 Å, and lies 0.8 Å off the site, and 2 Se atoms have moved 1.1 Å towards the defect's site.", "The defect's own relaxation in HSE06 gained 0.04 eV at +3, 0.02 eV at +2, 0.02 eV at +1, 0.02 eV at 0, 0.02 eV at −1, 1.10 eV at −2, 0.03 eV at −3, 0.03 eV at −4 and 0.03 eV at −5.", "At a charge of 0 the defect can capture an electron from the conduction-band bottom, which frees 1.46 eV. The atoms then move, by 4.0 amu^½ Å in mass-weighted distance, and give 0.32 eV to phonons, so the emission peaks at 1.14 eV. Of that relaxation, 0.07 eV is the correction for the cell's size, mostly for the ions' polarisation beyond it. The motion and its forces are only those within the cell. By the forces that set off that motion, the phonons' mean energy is 19 meV, and so the Huang–Rhys factor is 17. That makes the band 0.18 eV wide at half its height in the cold, and 0.31 eV at 300 K. The two states' parabolas cross 1.0 eV up, which is the classical barrier to capture without light. Any error in HSE06's gap passes into these energies. Stiff modes rule the phonons' mean energy, so the Huang–Rhys factor is a lower bound. This isn't the light of a transition within Rh's own d or f shells, which wasn't calculated. This hybrid's light, as it's calculated here, wasn't checked against measurement.", "Where Rh has a partly filled d or f shell, its levels are less sure, since its starting structures and spins come from semilocal functionals, and a hybrid too can misplace such a shell.", "HSE06 often makes so wide a gap too narrow, by a few tenths of an eV or, in the widest, by over 2 eV, so levels may lie further from one edge or both than is given, and one just inside the true gap may be missed."], "on DD-RSH-CAM": ["Our DFT code then relaxed the perfect cell and 14 of the defect's structures in DD-RSH-CAM, on the same lattice but without dispersion forces. The perfect cell's atoms moved by up to 0.02 Å, which gained 0.07 eV, and the defect's structures were given the same moves beforehand. The valence-band top and the gap of 2.85 eV are DD-RSH-CAM's by our DFT code for the crystal's own cell, whose atoms were relaxed likewise, but on a k-mesh and with its symmetry kept. That widened the gap by 0.09 eV. DD-RSH-CAM's share of exact exchange falls from 100% at short range to 14% at long range, which is the inverse of the crystal's electronic permittivity, and is half way between at 0.4 Å.", "At each structure's end our DFT code searched for a lower electronic state, with the net spin free. The atoms were held in that search, so it can miss a state that is lower only once they have moved. For the states that count it found none more than 0.03 eV lower.", "With r²SCAN+rVV10, VASP also relaxed the states that are stable or nearly so in a larger supercell, of 96 atoms whose images lie 15.1 Å apart, and corrected them likewise. That changed their energies by −0.07 eV at +2, −0.02 eV at +1, −0.03 eV at 0, −0.07 eV at −1, +0.03 eV at −2, +0.02 eV at −3 and +0.03 eV at −4. DD-RSH-CAM wasn't run in that cell, and its energies at those charges are given the same changes. Any other charge takes the change of the nearest one that was repeated.", "As the Fermi level rises through the gap, the defect's charge goes from +1 to 0, then −1, then −3. (+1/0) lies 0.49 eV above the valence-band top and 2.37 eV below the conduction-band bottom. (0/−1) lies 1.10 eV above the valence-band top and 1.75 eV below the conduction-band bottom. (−1/−3) lies 2.27 eV above the valence-band top and 0.58 eV below the conduction-band bottom. It takes more than one electron at once (negative U), and there the charge −2 lies 0.30 eV higher.", "Counting from the valence-band top, the study from r²SCAN+rVV10's energies, in HSE06's gap of 2.4 eV, has (+1/0) at 0.57 eV; (0/−1) at 1.10 eV; (−1/−3) at 1.93 eV. That puts (+1/0) 1.81 eV, (0/−1) 1.27 eV and (−1/−3) 0.45 eV below HSE06's conduction-band bottom.", "At a charge of −1, it has 4 Se at 2.34 to 2.41 Å, where Ge had 4 Se at 2.36 Å, and lies 0.5 Å off the site. At a charge of 0, with one unpaired electron and 50% of the atoms' spin on one Rh, it has 4 Se at 2.32 to 2.36 Å, where Ge had 4 Se at 2.36 Å, and lies 0.3 Å off the site. At a charge of +1, it has 4 Se at 2.30 Å, where Ge had 4 Se at 2.36 Å. At a charge of −3, it has 5 Se at 2.38 to 2.48 Å, where Ge had 4 Se at 2.36 Å, and lies 0.6 Å off the site, and one Se atom has moved 1.2 Å towards the defect's site.", "At a charge of −5 it can rearrange, but the best such structure that was found misses being stable by 0.10 eV where it comes nearest: it has 6 Se at 2.47 to 2.54 Å, where Ge had 4 Se at 2.36 Å, and lies 0.7 Å off the site, and 2 Se atoms have moved 1.1 Å towards the defect's site.", "The defect's own relaxation in DD-RSH-CAM gained 0.04 eV at +3, 0.04 eV at +2, 0.02 eV at +1, 0.03 eV at 0, 0.02 eV at −1, 1.19 eV at −2, 0.03 eV at −3, 0.03 eV at −4 and 0.04 eV at −5.", "At a charge of 0 the defect can capture an electron from the conduction-band bottom, which frees 1.75 eV. The atoms then move, by 4.2 amu^½ Å in mass-weighted distance, and give 0.35 eV to phonons, so the emission peaks at 1.39 eV. Of that relaxation, 0.07 eV is the correction for the cell's size, mostly for the ions' polarisation beyond it. The motion and its forces are only those within the cell. By the forces that set off that motion, the phonons' mean energy is 20 meV, and so the Huang–Rhys factor is 18. That makes the band 0.20 eV wide at half its height in the cold, and 0.33 eV at 300 K. The two states' parabolas cross 1.4 eV up, which is the classical barrier to capture without light. Any error in DD-RSH-CAM's gap passes into these energies. Stiff modes rule the phonons' mean energy, so the Huang–Rhys factor is a lower bound. This isn't the light of a transition within Rh's own d or f shells, which wasn't calculated. This hybrid's light, as it's calculated here, wasn't checked against measurement.", "Where Rh has a partly filled d or f shell, its levels are less sure, since its starting structures and spins come from semilocal functionals, and a hybrid too can misplace such a shell."]}, "run_times": ["HSE06 single point, with a search for lower states, in our DFT code, 2 runs (48 atoms): 447 to 656 s each on 8 vCPUs (Intel Xeon).", "HSE06 relaxation, with a search for lower states, in our DFT code, 16 runs (48 atoms): 309 to 7,716 s each on 8 vCPUs (AMD EPYC, Intel Xeon).", "HSE06 band edges of the host in our DFT code, 2 runs (6 atoms): 10 to 18 s each on 16 vCPUs (AMD EPYC, Intel Xeon).", "HSE06 relaxation of the host's own cell in our DFT code (6 atoms): 11 s on 8 vCPUs (AMD EPYC).", "DD-RSH-CAM single point, with a search for lower states, in our DFT code, 2 runs (48 atoms): 592 to 631 s each on 8 vCPUs (AMD EPYC, Intel Xeon).", "DD-RSH-CAM relaxation, with a search for lower states, in our DFT code, 16 runs (48 atoms): 526 to 4,200 s each on 8 vCPUs (AMD EPYC, Intel Xeon).", "DD-RSH-CAM band edges of the host in our DFT code, 2 runs (6 atoms): 14 to 26 s each on 16 vCPUs (AMD EPYC, Intel Xeon).", "DD-RSH-CAM relaxation of the host's own cell in our DFT code (6 atoms): 17 s on 8 vCPUs (AMD EPYC).", "HSE06 single point of a reference in our DFT code, 2 runs (1 to 2 atoms): 16 to 18 s each on 8 vCPUs (AMD EPYC).", "r²SCAN+rVV10 single point, with a search for lower states, in our DFT code, 5 runs (48 atoms): 47 to 263 s each on 8 vCPUs (AMD EPYC, Intel Xeon).", "r²SCAN+rVV10 single point of a reference in our DFT code, 2 runs (1 to 2 atoms): 3 s each on 8 vCPUs (AMD EPYC).", "G₀W₀ of the host in our DFT code (6 atoms): 13 s on 16 vCPUs (AMD EPYC).", "G₀W₀ of a doped supercell in our DFT code, 3 runs (48 atoms): 161 to 173 s each on 16 vCPUs (Intel Xeon)."]}